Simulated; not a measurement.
{"material": "amorphous SiO₂/largely crystalline HfO₂ with an oxide layer of 75% Ti and 25% Ce", "family": "dipole layers between amorphous silica and largely crystalline hafnia", "design": {"dopant": "Ti", "codopant": "Ce", "share": 25}, "added_cations_1e14_per_cm2": {"Ce": 1.81, "Ti": 5.44}, "method": "Learned potentials made this structure. NEP89 quenched the two films, and PET-MAD relaxed them, and then, with every mass set to 25 u, melted the middle of the stack at 5000 K, held it at 3200 K for 4.5 ps, cooled it to 1400 K in 9 ps and then to 100 K, and relaxed it. r²SCAN at 500 eV (PAW, Γ point, dipole correction) then relaxed it for up to 12 steps, towards 0.12 eV/Å. Atoms tagged 0 stayed where the potentials put them, and those tagged 2 moved as one body. The undoped stacks' and crystalline oxides' values were calculated beforehand in the DFT code, with the same PAW files. A threshold shift is the vacuum step of a blank, which is the same stack with a layer of HfO₂, less this stack's.", "check_against_measurements": "This method missed its check: for six elements, differences between mean shifts were 0.32 V off, where 0.25 was allowed and predicting no change gives 0.44. That supports a large change's direction, and not its size. The other quantities are unchecked. No measured shift was compared for Ce. Measured with Ti alone, in other stacks: about +0.25 V for 1 nm of its oxide (Maeng et al., Applied Physics Letters 96, 082905, 2010).", "limits": "There is no silicon channel, gate metal or fixed charge, and the layer was put at the interface by hand. The potentials have no explicit long-range electrostatics. PET-MAD's energies favour large dipoles more than r²SCAN's do, so it probably exaggerates differences between layers. The slab's free faces can set its gap. The melt's height is fixed by an assumed volume for each oxide, which the added thickness mostly repeats.", "note": "This is one small glass. Its step scatters from glass to glass by 0.6 to 1.2 V, depending on the layer, so only the mean of many is a prediction. A state's shares are as the DFT code divides it among the atoms, and another division would give other shares.", "zero_of_the_shifts": "The blank only adds HfO₂ to HfO₂, which should shift nothing, yet its vacuum step lies 0.26 ± 0.05 V from that of the stack with no layer, for an unknown cause. So the zero of these shifts is unsure by about that much, and those from the blank were mostly more negative than the measured ones.", "threshold_shift_of_all_cells_V": {"mean": -0.278, "standard_error": 0.061, "cells": 122, "mean_from_the_stack_with_no_layer": -0.015}, "r2SCAN": {"vacuum_step_hafnia_less_silica_eV": -1.619, "slab_gap_eV": 1.503, "highest_filled_state_shares": {"O": 0.96, "Si": 0.0, "Hf": 0.04, "Ce": 0.0, "Ti": 0.0}, "lowest_empty_state_shares": {"O": 0.04, "Si": 0.0, "Hf": 0.0, "Ce": 0.95, "Ti": 0.0}, "threshold_shift_V": -0.287, "largest_force_left_eV_per_angstrom": 0.094, "dopants": {"Ce": {"effective_coordination_number": 4.67, "oxygen_bond_angstrom": 2.222, "share_of_its_oxygens_on_Si": 0.2, "share_of_its_oxygens_on_Hf": 0.6}, "Ti": {"effective_coordination_number": 4.47, "oxygen_bond_angstrom": 1.876, "share_of_its_oxygens_on_Si": 0.43, "share_of_its_oxygens_on_Hf": 0.35}}, "Si_O_Si_bridges": 41, "oxygens_on_one_Si": 14, "O_O_bonds": 0}, "structure_from_the_learned_potentials": {"cell_angstrom": [10.5, 10.5, 29.0], "elements": "O O O O O Si O Si O O O O Si O Si O Si O Si O O O O Si O Si Si Si O Si O O O Si O Si Si O Si Si O O Si O O Si O Si O O O O O O O Si Si O O O O Si O O O O O O Si O O Si O Hf O O O O Hf Hf O O Hf O O Hf O O Hf O Hf O O O O O Hf O Hf O O O O O O O Hf O O O Hf Hf Hf O O Hf O Hf Hf O O O Hf Hf Hf O O O O O O Hf Hf Hf O O Hf O O O O O O Hf Ce O O Ce O Ti O Ti O Ti O O O O Ti O Ti O O O O O O Ti", "tags": "000101110101011001100000000101101110000000101101110011000101111110111101122221211211221121212222121122221221211221121212221111222112111211111212111111111111111111111111", "positions_angstrom": [[1.98, 3.914, 7.893], [7.871, 2.614, 8.011], [5.545, 5.747, 6.515], [5.385, 8.21, 10.42], [4.013, 0.08, 5.935], [10.406, 1.961, 12.917], [3.889, 6.104, 9.632], [0.82, 4.375, 11.613], [9.98, 6.447, 5.134], [7.304, 4.54, 12.396], [4.756, 4.007, 8.283], [3.387, 1.497, 12.823], [0.583, 4.335, 8.623], [7.174, 9.895, 9.413], [3.902, 7.534, 10.372], [0.914, 9.46, 8.873], [7.845, 2.907, 6.396], [0.428, 2.797, 11.623], [2.369, 10.009, 9.32], [8.814, 4.104, 5.875], [8.344, 1.584, 5.561], [6.611, 7.559, 8.192], [1.002, 4.284, 5.48], [5.262, 9.753, 6.551], [1.362, 9.98, 6.359], [8.335, 0.04, 6.083], [10.143, 5.045, 5.974], [7.61, 0.119, 10.792], [5.351, 8.254, 5.928], [4.438, 6.0, 15.194], [8.342, 9.424, 11.601], [2.798, 0.661, 8.187], [10.233, 5.118, 12.547], [8.498, 7.943, 12.265], [0.29, 2.454, 14.477], [9.176, 7.733, 5.772], [5.084, 4.227, 6.713], [10.095, 8.07, 7.069], [2.203, 3.553, 6.305], [0.196, 9.522, 7.424], [6.27, 3.27, 6.145], [4.989, 9.603, 8.138], [2.302, 0.306, 12.403], [9.394, 0.018, 7.338], [8.488, 1.409, 10.281], [4.843, 4.791, 9.709], [2.123, 1.965, 6.0], [2.853, 7.745, 13.343], [8.538, 4.132, 10.164], [6.315, 5.349, 10.063], [6.756, 10.362, 6.422], [8.835, 9.25, 5.154], [2.506, 9.385, 13.295], [7.418, 7.566, 13.44], [10.26, 2.956, 8.796], [2.582, 0.539, 6.588], [6.294, 7.138, 6.645], [2.47, 0.134, 10.805], [7.734, 7.048, 5.964], [4.006, 7.468, 14.51], [8.316, 6.723, 11.16], [7.65, 5.227, 10.984], [5.938, 6.254, 15.865], [3.373, 7.332, 11.885], [0.742, 0.589, 12.73], [10.331, 5.324, 7.576], [4.366, 3.873, 10.974], [0.924, 4.944, 10.097], [8.758, 2.73, 9.362], [2.188, 4.348, 12.5], [3.7, 4.014, 5.897], [6.062, 8.805, 9.072], [9.53, 7.127, 15.469], [1.839, 7.371, 22.339], [5.337, 0.688, 23.866], [0.089, 1.001, 22.04], [5.336, 3.495, 23.804], [1.943, 2.362, 20.179], [8.84, 2.12, 22.334], [5.289, 1.159, 18.58], [3.732, 5.735, 16.645], [1.837, 0.688, 23.862], [3.39, 3.727, 19.708], [3.624, 7.729, 18.134], [5.34, 8.748, 23.813], [5.34, 7.372, 22.343], [1.529, 7.018, 13.877], [1.801, 7.595, 20.285], [3.59, 10.036, 23.438], [1.931, 5.096, 19.134], [0.09, 10.038, 23.436], [7.129, 9.226, 15.681], [3.588, 1.002, 22.046], [8.839, 5.935, 23.864], [5.334, 5.934, 23.866], [7.093, 8.78, 21.861], [1.805, 1.122, 18.532], [0.088, 6.254, 22.044], [8.875, 1.025, 18.568], [3.516, 10.358, 18.207], [1.837, 5.934, 23.86], [3.588, 6.255, 22.044], [1.835, 3.495, 23.799], [7.088, 6.256, 22.051], [1.815, 10.114, 19.993], [3.582, 3.524, 21.849], [0.086, 4.784, 23.429], [5.329, 10.067, 19.917], [0.088, 8.775, 21.858], [8.639, 2.202, 20.189], [10.393, 5.751, 19.808], [3.585, 4.785, 23.43], [5.337, 2.12, 22.337], [5.309, 2.437, 20.234], [3.575, 2.426, 18.239], [7.09, 10.038, 23.442], [0.202, 7.143, 18.372], [1.837, 2.12, 22.33], [7.022, 8.901, 19.634], [1.842, 8.746, 23.808], [8.837, 3.496, 23.803], [0.084, 3.526, 21.846], [1.92, 6.607, 17.398], [5.28, 6.526, 18.179], [0.118, 8.886, 19.709], [1.95, 0.825, 16.339], [7.087, 3.529, 21.851], [7.089, 1.005, 22.053], [8.84, 8.747, 23.816], [0.156, 2.136, 17.677], [5.524, 2.849, 13.276], [7.087, 4.785, 23.435], [7.174, 3.633, 19.717], [3.514, 8.956, 19.794], [9.117, 7.354, 20.284], [8.843, 0.689, 23.864], [7.538, 7.401, 15.363], [4.24, 4.901, 14.056], [5.311, 7.52, 20.112], [6.919, 1.315, 14.428], [8.727, 1.104, 16.45], [3.597, 8.778, 21.856], [8.801, 9.9, 19.919], [8.84, 7.374, 22.344], [3.498, 9.824, 15.979], [1.051, 5.195, 16.305], [8.332, 4.17, 14.852], [10.446, 4.975, 14.654], [1.758, 8.24, 16.162], [3.887, 3.62, 12.691], [3.048, 8.545, 9.478], [0.126, 1.21, 15.972], [6.98, 2.419, 18.185], [7.504, 3.187, 13.621], [0.081, 10.288, 18.214], [5.351, 4.817, 19.172], [10.4, 10.034, 15.146], [8.782, 4.794, 19.358], [7.018, 0.451, 16.062], [5.247, 0.796, 16.553], [5.449, 0.954, 13.254], [9.907, 8.136, 13.041], [7.102, 10.421, 18.16], [6.322, 0.556, 11.696], [4.776, 10.151, 14.261], [8.805, 2.089, 12.898], [6.944, 7.58, 18.047], [0.255, 8.334, 14.677]]}, "structure_after_r2SCAN": {"cell_angstrom": [10.5, 10.5, 29.0], "elements": "O O O O O Si O Si O O O O Si O Si O Si O Si O O O O Si O Si Si Si O Si O O O Si O Si Si O Si Si O O Si O O Si O Si O O O O O O O Si Si O O O O Si O O O O O O Si O O Si O Hf O O O O Hf Hf O O Hf O O Hf O O Hf O Hf O O O O O Hf O Hf O O O O O O O Hf O O O Hf Hf Hf O O Hf O Hf Hf O O O Hf Hf Hf O O O O O O Hf Hf Hf O O Hf O O O O O O Hf Ce O O Ce O Ti O Ti O Ti O O O O Ti O Ti O O O O O O Ti", "tags": "000101110101011001100000000101101110000000101101110011000101111110111101122221211211221121212222121122221221211221121212221111222112111211111212111111111111111111111111", "positions_angstrom": [[1.98, 3.914, 7.893], [7.871, 2.614, 8.011], [5.545, 5.747, 6.515], [5.406, 8.249, 10.41], [4.013, 0.08, 5.935], [10.44, 2.106, 12.782], [3.903, 6.15, 9.585], [0.856, 4.492, 11.559], [9.98, 6.447, 5.134], [7.254, 4.662, 12.337], [4.756, 4.007, 8.283], [3.351, 1.602, 12.767], [0.583, 4.335, 8.623], [7.235, 9.884, 9.354], [3.925, 7.576, 10.328], [0.914, 9.46, 8.873], [7.845, 2.907, 6.396], [0.523, 2.907, 11.504], [2.368, 10.017, 9.298], [8.814, 4.104, 5.875], [8.344, 1.584, 5.561], [6.611, 7.559, 8.192], [1.002, 4.284, 5.48], [5.262, 9.753, 6.551], [1.362, 9.98, 6.359], [8.335, 0.04, 6.083], [10.143, 5.045, 5.974], [7.581, 0.174, 10.719], [5.351, 8.254, 5.928], [4.498, 6.17, 15.086], [8.179, 9.509, 11.667], [2.798, 0.661, 8.187], [10.212, 5.206, 12.452], [8.459, 8.002, 12.229], [0.361, 2.621, 14.31], [9.176, 7.733, 5.772], [5.084, 4.227, 6.713], [10.095, 8.07, 7.069], [2.203, 3.553, 6.305], [0.196, 9.522, 7.424], [6.27, 3.27, 6.145], [4.989, 9.603, 8.138], [2.285, 0.413, 12.33], [9.394, 0.018, 7.338], [8.528, 1.422, 10.253], [4.844, 4.834, 9.673], [2.123, 1.965, 6.0], [2.862, 7.856, 13.268], [8.538, 4.168, 10.146], [6.322, 5.384, 9.983], [6.756, 10.362, 6.422], [8.835, 9.25, 5.154], [2.49, 9.495, 13.235], [7.5, 7.563, 13.473], [10.26, 2.956, 8.796], [2.582, 0.539, 6.588], [6.294, 7.138, 6.645], [2.496, 0.176, 10.761], [7.734, 7.048, 5.964], [4.028, 7.627, 14.426], [8.277, 6.811, 11.094], [7.645, 5.301, 10.914], [5.992, 6.441, 15.744], [3.383, 7.399, 11.835], [0.718, 0.692, 12.613], [10.331, 5.324, 7.576], [4.347, 3.94, 10.949], [0.951, 5.037, 10.043], [8.758, 2.758, 9.354], [2.172, 4.503, 12.52], [3.7, 4.014, 5.897], [6.087, 8.819, 9.052], [9.624, 7.291, 15.366], [1.925, 7.796, 22.001], [5.422, 1.113, 23.528], [0.174, 1.427, 21.702], [5.421, 3.92, 23.466], [2.042, 2.761, 19.855], [8.926, 2.546, 21.996], [5.376, 1.51, 18.253], [3.8, 5.941, 16.548], [1.922, 1.114, 23.524], [3.496, 4.099, 19.379], [3.749, 8.138, 17.768], [5.426, 9.174, 23.475], [5.426, 7.798, 22.005], [1.537, 7.119, 13.777], [1.926, 8.016, 19.922], [3.676, 10.462, 23.1], [1.997, 5.482, 18.909], [0.176, 10.464, 23.098], [7.258, 9.448, 15.424], [3.674, 1.428, 21.708], [8.925, 6.361, 23.526], [5.42, 6.36, 23.528], [7.179, 9.206, 21.523], [1.905, 1.516, 18.224], [0.174, 6.68, 21.706], [8.95, 1.42, 18.263], [3.615, 10.738, 17.931], [1.923, 6.36, 23.522], [3.674, 6.681, 21.706], [1.921, 3.921, 23.461], [7.174, 6.681, 21.713], [1.873, 10.516, 19.653], [3.668, 3.95, 21.511], [0.172, 5.21, 23.091], [5.442, 10.438, 19.602], [0.174, 9.201, 21.52], [8.724, 2.618, 19.863], [10.418, 6.108, 19.527], [3.67, 5.21, 23.092], [5.423, 2.546, 21.999], [5.382, 2.811, 19.898], [3.66, 2.793, 17.907], [7.176, 10.464, 23.104], [0.262, 7.477, 18.095], [1.923, 2.545, 21.992], [7.143, 9.268, 19.31], [1.928, 9.172, 23.47], [8.923, 3.922, 23.465], [0.169, 3.952, 21.508], [2.006, 6.9, 17.203], [5.36, 6.873, 17.915], [0.202, 9.27, 19.353], [2.045, 1.089, 16.059], [7.172, 3.955, 21.513], [7.175, 1.431, 21.715], [8.926, 9.173, 23.478], [0.217, 2.456, 17.421], [5.476, 2.966, 13.283], [7.173, 5.211, 23.097], [7.235, 3.999, 19.388], [3.6, 9.347, 19.464], [9.161, 7.759, 19.951], [8.929, 1.114, 23.526], [7.645, 7.592, 15.418], [4.288, 5.066, 13.972], [5.414, 7.908, 19.778], [6.998, 1.398, 14.112], [8.78, 1.425, 16.157], [3.683, 9.204, 21.518], [8.904, 10.308, 19.601], [8.926, 7.8, 22.006], [3.547, 10.025, 15.764], [1.158, 5.456, 16.144], [8.38, 4.279, 14.777], [10.488, 5.103, 14.546], [1.824, 8.513, 15.939], [3.878, 3.746, 12.667], [3.057, 8.567, 9.439], [0.185, 1.346, 15.771], [7.072, 2.755, 17.872], [7.528, 3.326, 13.539], [0.147, 10.613, 17.818], [5.429, 5.186, 18.916], [10.407, 10.193, 14.978], [8.808, 5.2, 19.004], [7.109, 0.66, 15.793], [5.337, 1.074, 16.244], [5.444, 1.09, 13.061], [9.934, 8.231, 12.879], [7.194, 10.744, 17.851], [6.235, 0.738, 11.456], [4.84, 10.236, 14.061], [8.853, 2.3, 12.758], [7.069, 7.898, 17.689], [0.274, 8.486, 14.494]]}, "run_times": ["melt and quench of 2 cells with the learned potential PET-MAD, 64 runs (168 atoms): 2,931 to 5,860 s each on 4 vCPUs (AMD EPYC).", "r²SCAN relaxation, 128 runs (168 atoms): 215 to 11,271 s each on 16 vCPUs (AMD EPYC, Intel Xeon).", "HSE06 single point, 4 runs (168 atoms): 455 to 694 s each on 16 vCPUs (AMD EPYC)."]}